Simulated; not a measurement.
{"formula": "Yb3Sn5", "space_group": "Cmcm", "property": "Bader charges", "method": {"name": "r²SCAN, with Bader's analysis of the density", "program": "our DFT code", "known_error": "In our tests on over 100 crystals, our DFT code's and VASP's mean charges of an element differed by 0.01 e in the median, and by about 0.3 e at most, in perchlorates, where our DFT code's match a calculation with all the electrons."}, "notes": ["Sites are numbered by element in the order of the structure's list, and are given only where an element's atoms differ by 0.05 e or more.", "A Bader charge is not an oxidation state: in a salt it's usually smaller, and in an alloy it also counts how the atoms share the space.", "Our own script averages the atoms' charges, and gives any maximum of the density on a bond between two like atoms of a non-metal or metalloid to those atoms.", "Electrons between the atoms, as in an electride, count as an atom's unless the density has a maximum there.", "The values leave out spin–orbit coupling.", "The remaining notes are on the crystal's structure and ground state.", "r²SCAN binds trivalent Yb too weakly, by about 0.6 eV for each Yb atom beyond its usual error, and divalent YbCl₂ by 0.4, in our tests against measurement. It also puts Yb's filled 4f levels too high, which narrows the gap of a compound of divalent Yb or closes it."], "caution": "The crystal's structure or ground state is in some doubt; see the notes after the results.", "structure": {"cell": {"a": 10.136, "b": 8.131, "c": 10.258}, "sites": [["Yb", "4c", 0, 0.1258, 0.25], ["Yb", "8e", 0.2939, 0, 0], ["Sn", "4c", 0, 0.5171, 0.25], ["Sn", "8f", 0, 0.1936, 0.5443], ["Sn", "8g", 0.2144, 0.7807, 0.25]], "relaxed_in": "r²SCAN", "starting_structure": "a measured one from the Crystallography Open Database"}, "values": {"mean_charges_e": {"Yb": 1.31, "Sn": -0.79}, "charges_of_unlike_sites_e": {"Sn1": -0.63, "Sn2": -0.8, "Sn3": -0.85}, "mean_basin_volumes_Å3": {"Yb": 18.1, "Sn": 31.4}}, "ground_state": {"method": "r²SCAN", "program": "our DFT code", "energy_above_hull_meV_per_atom": 0, "magnetic_order": "none"}, "notes_on_the_results": {"notes": ["The remaining notes are on the crystal's structure and ground state.", "Learned potentials relaxed some other structures of this formula and put them higher, and DFT didn't calculate them, so one may still be lower.", "Spin–orbit coupling takes the ground state's density of states at the Fermi level from 0.54 to 1.09 per eV per atom. So large a change may come from a sharp peak, and is then unreliable."]}, "run_times": {"this_property": ["Our DFT code, r²SCAN single point with Bader charges (16 atoms, 216 k-points): 39 s on 16 vCPUs (AMD EPYC)."]}}